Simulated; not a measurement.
{"formula": "Ba2ErCu3O6", "space_group": "P4/mmm", "property": "effective masses", "method": {"name": "r²SCAN without spin–orbit coupling or phonons, as the bare bands' conductivity masses, averaged over each edge's carriers at 300 K", "program": "Our DFT code and BoltzTraP2 26.3.1", "known_error": "We have no test on magnets or on bands as narrow as its holes', whose masses depend strongly on the functional, and whose real carriers often hop as small polarons."}, "notes": ["A carrier's mass is the harmonic mean over directions.", "The distance to the next band is the least at one k-point, among the states within 0.1 eV of the edge.", "Real 4f levels, which are left out, can lie within the gap, and then take the place of a band edge.", "The moments are held in their order, which a real crystal may have lost at 300 K. Another order, even of nearly the same energy, can halve or double a heavy mass.", "Values are capped at 50 mₑ. A heavier mass is only rough, and the interpolation's noise can make it far too light.", "The remaining notes are on the crystal's structure and ground state.", "Er is calculated as trivalent, with its 4f electrons held in the core, so their moment and levels are left out. Its PAW file is pslibrary's, regenerated with an added f projector that was set by agreement with VASP.", "r²SCAN can choose the wrong magnetic order, or give one to a crystal that really has none."], "caution": "Some of these results are doubtful; see the notes after them.", "values": {"electron_mass_mₑ": 1.0, "electron_masses_by_direction_mₑ": {"in the ab plane": 0.68, "along c": 26}, "electron_density_of_states_mass_mₑ": 2.4, "effective_density_of_conduction_states_at_300_K_per_cm3": 9.1e+19, "distance_to_the_next_conduction_band_of_its_spin_eV": 0.0, "hole_mass_mₑ": 3.1, "hole_masses_by_direction_mₑ": {"in the ab plane": 2.1, "along c": "over 50"}, "hole_density_of_states_mass_mₑ": 9.2, "effective_density_of_valence_states_at_300_K_per_cm3": 7e+20, "distance_to_the_next_valence_band_of_its_spin_eV": 0.0}, "structure": {"cell": {"a": 3.832, "c": 11.886}, "sites": [["Ba", "2g", 0, 0, 0.3052], ["Er", "1a", 0, 0, 0], ["Cu", "1d", 0.5, 0.5, 0.5], ["Cu", "2h", 0.5, 0.5, 0.1324], ["O", "2h", 0.5, 0.5, 0.3488], ["O", "4i", 0, 0.5, 0.1182]], "relaxed_in": "r²SCAN", "starting_structure": "a calculated one from the Open Quantum Materials Database"}, "ground_state": {"method": "r²SCAN", "program": "our DFT code", "energy_above_hull_meV_per_atom": 0, "magnetic_order_without_4f_moments": "antiferromagnetic"}, "notes_on_the_results": {"notes": ["Two bands of one spin meet at the conduction bottom.", "Holes: 2.09 mₑ in the ab plane and 1800 along c, with a harmonic mean of 3.14. Their density-of-states mass, with all bands and valleys, is 9.16 mₑ. Two bands of one spin meet at the edge.", "The gap of these bands, 0.19 eV, is well under HSE06's, 2.41, but HSE06 can overstate the gaps of such compounds, so either may be the nearer.", "The magnetic cell is twice as large as the crystal's primitive cell. That folds the bands, so the next band can be the same one, brought from another wavevector.", "The remaining notes are on the crystal's structure and ground state.", "Without a U, the gap in r²SCAN of a compound with moments on an open d shell can be several times too narrow."]}, "run_times": {"this_property": ["Our DFT code, r²SCAN single point with band energies, 7 runs (24 atoms, 100 k-points, spin-polarised): from 16 s (bands at 2 k-points) to 2.6 min (bands at 320 k-points) on 16 vCPUs (AMD EPYC), summing to 7.2 min.", "BoltzTraP2, band interpolation and Boltzmann transport (24 atoms, 16 bands, 482 irreducible k-points): 14 s on 4 vCPUs (AMD EPYC).", "Together these used 1.9 vCPU-hours."]}}